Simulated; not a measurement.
{"formula": "Eu2Ni4GeSi3", "space_group": "P4mm", "property": "Bader charges", "method": {"name": "r²SCAN, with Bader's analysis of the density", "program": "our DFT code", "known_error": "In our tests on over 100 crystals, our DFT code's and VASP's mean charges of an element differed by 0.01 e in the median, and by about 0.3 e at most, in perchlorates, where our DFT code's match a calculation with all the electrons."}, "notes": ["Sites are numbered by element in the order of the structure's list, and are given only where an element's atoms differ by 0.05 e or more.", "A Bader charge is not an oxidation state: in a salt it's usually smaller, and in an alloy it also counts how the atoms share the space.", "Our own script averages the atoms' charges, and gives any maximum of the density on a bond between two like atoms of a non-metal or metalloid to those atoms.", "Electrons between the atoms, as in an electride, count as an atom's unless the density has a maximum there.", "The remaining notes are on the crystal's structure and ground state.", "r²SCAN puts Eu's filled 4f levels too high, which narrows the gap of a compound of divalent Eu or closes it, and its volume can be 5% too small. It also binds trivalent Eu too weakly, by about 0.6 eV for each Eu atom beyond its usual error, in our test against measurement.", "r²SCAN can choose the wrong magnetic order in a metal."], "values": {"mean_charges_e": {"Eu": 1.38, "Ni": -0.46, "Ge": -0.45, "Si": -0.15}, "charges_of_unlike_sites_e": {"Ni1": -0.53, "Ni2": -0.4}, "mean_basin_volumes_Å3": {"Eu": 17.5, "Ni": 14.1, "Ge": 18.4, "Si": 16.3}}, "structure": {"cell": {"a": 4.025, "c": 9.793}, "sites": [["Eu", "1a", 0, 0, 0], ["Eu", "1b", 0.5, 0.5, 0.4967], ["Ni", "2c", 0.5, 0, 0.2471], ["Ni", "2c", 0.5, 0, 0.7548], ["Ge", "1a", 0, 0, 0.6282], ["Si", "1a", 0, 0, 0.3595], ["Si", "1b", 0.5, 0.5, 0.1315], ["Si", "1b", 0.5, 0.5, 0.8689]], "relaxed_in": "r²SCAN", "starting_structure": "a guess, made by putting other elements into another crystal's structure, and relaxing or resizing it with learned potentials"}, "ground_state": {"method": "r²SCAN", "program": "our DFT code", "energy_above_hull_meV_per_atom": 16, "magnetic_order": "antiferromagnetic"}, "run_times": {"this_property": ["Our DFT code, r²SCAN single point with Bader charges (20 atoms, 288 k-points, spin-polarised): 8.0 min on 16 vCPUs (Intel Xeon)."]}}